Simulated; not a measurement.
{"formula": "ZrMnCu4", "space_group": "F-43m", "property": "Bader charges", "method": {"name": "r²SCAN, with Bader's analysis of the density", "program": "our DFT code", "known_error": "In our tests on over 100 crystals, our DFT code's and VASP's mean charges of an element differed by 0.01 e in the median, and by about 0.3 e at most, in perchlorates, where our DFT code's match a calculation with all the electrons."}, "notes": ["A Bader charge is not an oxidation state: in a salt it's usually smaller, and in an alloy it also counts how the atoms share the space.", "Our own script averages the atoms' charges, and gives any maximum of the density on a bond between two like atoms of a non-metal or metalloid to those atoms.", "Electrons between the atoms, as in an electride, count as an atom's unless the density has a maximum there.", "The remaining notes are on the crystal's structure and ground state.", "r²SCAN can give a metal moments that are too large, or that the real one lacks, and can choose the wrong order."], "caution": "The crystal's structure or ground state is in some doubt; see the notes after the results.", "structure": {"cell": {"a": 6.925}, "sites": [["Zr", "4a", 0, 0, 0], ["Mn", "4c", 0.25, 0.25, 0.25], ["Cu", "16e", 0.6244, 0.6244, 0.6244]], "relaxed_in": "r²SCAN", "starting_structure": "a calculated one from the Alexandria database"}, "values": {"mean_charges_e": {"Zr": 1.53, "Mn": 0.44, "Cu": -0.49}, "mean_basin_volumes_Å3": {"Zr": 14.2, "Mn": 13.9, "Cu": 13.7}}, "ground_state": {"method": "r²SCAN", "program": "our DFT code", "energy_above_hull_meV_per_atom": 32, "magnetic_order": "ferromagnetic", "kind_of_order_is_decided_in_this_method": false}, "notes_on_the_results": {"notes": ["The remaining notes are on the crystal's structure and ground state.", "The magnetic order is undecided, since the lowest states are too close to rank with confidence."]}, "run_times": {"this_property": ["Our DFT code, r²SCAN single point with Bader charges (6 atoms, 10×10×10 k-mesh, spin-polarised): 43 s on 4 vCPUs (AMD EPYC)."]}}